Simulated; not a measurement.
{"formula": "Cs4KPu3O12", "space_group": "Immm", "property": "magnetic ground state among collinear orders", "method": {"name": "r²SCAN", "program": "dft", "known_error": "On compounds of Ce, Yb and the actinides in our tests, it told rightly whether a magnet has a net moment or is an antiferromagnet in 29 of 41, and gave moments to 30 of 43 that have no magnetic order."}, "notes": ["The moments are spins alone, and a site's is that within a sphere whose radius is about 0.4 of its atom's shortest bond.", "A label such as Pu3 counts that element's sites, in the structure's order.", "The values with spin–orbit coupling rest on a further run, with no atom moved and the spins started along c. All the others leave it out. A small change in an actinide's spin doesn't show that the coupling matters little.", "A partly filled 5f shell has several states in r²SCAN, and a calculation can end in one that is up to 0.1 eV per atom above the lowest, with another gap and another ranking of the magnetic orders. An order of the 5f electrons can distort a crystal far more here than it really does: in our tests it strained a cubic one by 3.5%.", "The moments on plutonium are the spins alone, without the orbital moment, which opposes the spin and is usually as large or larger. The real moments on plutonium, and their order, may be quite different, or they may vanish.", "r²SCAN puts the filled 5f levels of plutonium too high and the empty ones too low, so the real gap may be much wider than r²SCAN's, as it was by 1.5 to 2 eV in our tests of three dioxides.", "The ground state's two gaps alone don't show whether spin–orbit coupling has inverted the bands.", "With spin–orbit coupling a gap in r²SCAN is usually too narrow, unless the bands are inverted, so it needn't be nearer the real one than the gap without."], "caution": "Some of these results are doubtful; see the notes after them.", "values": {"magnetic_order": "ferrimagnetic", "kind_of_order_is_decided_in_this_method": true, "net_moment_μB_per_formula_unit": 3.0, "magnetisation_T": 0.098, "site_moments_μB": {"Pu3": -1.01, "Pu1": 1.82, "Pu2": 1.86, "O4": -0.13, "O2": -0.03, "O6": 0.05, "O3": 0.04, "O1": -0.09, "O5": -0.1}, "with_spin_orbit": {"sizes_of_spin_moments_μB": {"Pu": {"from": 0.93, "to": 1.7}}, "net_spin_moment_μB_per_formula_unit": 2.73}, "without_it_on_the_same_k_points": {"sizes_of_spin_moments_μB": {"Pu": {"from": 1.01, "to": 1.86}}, "net_spin_moment_μB_per_formula_unit": 3.0}, "list_of_orders_from_another_structure_or_filling": [{"order": "the ground state's order (spins opposed in all of the Pu2–Pu3 pairs at 4.45 Å, none of the Pu1–Pu2 pairs at 4.46 Å and all of the Pu1–Pu3 pairs at 4.49 Å)", "energy_meV_per_magnetic_atom": -4.6}, {"order": "spins opposed in all of the Pu2–Pu3 pairs at 4.45 Å, none of the Pu1–Pu2 pairs at 4.46 Å and none of the Pu1–Pu3 pairs at 4.49 Å", "energy_meV_per_magnetic_atom": -1.8}, {"order": "parallel spins", "energy_meV_per_magnetic_atom": 0}, {"order": "spins opposed in all of the Pu2–Pu3 pairs at 4.45 Å, all of the Pu1–Pu2 pairs at 4.46 Å and none of the Pu1–Pu3 pairs at 4.49 Å", "energy_meV_per_magnetic_atom": 8.8}]}, "structure": {"cell": {"a": 8.898, "b": 8.91, "c": 8.986}, "sites": [["Cs", "8k", 0.25, 0.25, 0.25], ["K", "2a", 0, 0, 0], ["Pu", "2b", 0, 0.5, 0.5], ["Pu", "2c", 0.5, 0.5, 0], ["Pu", "2d", 0.5, 0, 0.5], ["O", "4e", 0.295, 0, 0], ["O", "4f", 0.2533, 0.5, 0], ["O", "4g", 0, 0.2937, 0], ["O", "4h", 0, 0.2626, 0.5], ["O", "4i", 0, 0, 0.297], ["O", "4j", 0.5, 0, 0.2739]], "relaxed_in": "r²SCAN", "starting_structure": "a calculated one from the Alexandria database"}, "ground_state": {"method": "r²SCAN", "program": "dft", "energy_above_hull_meV_per_atom": 0}, "notes_on_the_results": {"notes": ["By their coarse meshes of k-points, the list's energies can be several meV off.", "The runs in the list of orders had another structure, spin state or filling of the orbitals than the ground state, so their energies don't measure the coupling of its spins.", "The crystal's relaxation began in space group Im-3m with 20 atoms in the primitive cell, and didn't keep that symmetry.", "Spins are opposed in all of the Pu2–Pu3 pairs at 4.45 Å and in none of the Pu1–Pu2 pairs at 4.46 Å. The pairs that O bridges at over 140° are Pu–O–Pu at 4.45 Å (180°), half opposed.", "This is the lowest state found from 20 collinear starts. The list's distances and energies, per Pu, are from rougher runs with fewer k-points, on one structure close to the final one. With the two compared states relaxed and with the full k-points, this state lies 4.6 meV per Pu below parallel spins. The list leaves out further states, from +11.1 up.", "The starting structure's symmetry leaves electrons in a partly filled degenerate level, so strains that split it were tried too, and led to this state.", "Parallel spins gain 62 meV per Pu on leaving the crystal's symmetry, under which the electrons share a degenerate level's orbitals equally. That comes from filling some of those orbitals rather than others, together with the distortion, and mostly from the filling if the atoms hardly move. The comparison of the orders allows for it.", "Spin–orbit coupling, which the search of orders leaves out, splits an f shell's levels by itself, so the real crystal may gain nothing by distorting."]}}